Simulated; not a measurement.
{"formula": "NbO2F", "space_group": "Cc", "property": "band gap under pressure", "method": {"name": "r²SCAN, from cells of slightly less and more volume with the shape and atoms relaxed, at 0 K", "program": "dft", "known_error": "In our tests of r²SCAN on nine mostly stiff crystals without moments, the gap's dE/d ln V was on average 1.0 eV from the measured one and its dE/dP 7 meV per GPa, though a soft crystal's error per GPa can be many times that."}, "notes": ["The remaining notes are on the crystal's structure and ground state.", "The gap in r²SCAN is typically 20 to 30% too narrow, by our tests."], "caution": "Some of these results are doubtful; see the notes after them.", "structure": {"cell": {"a": 9.389, "b": 5.545, "c": 5.595, "beta": 125.55}, "sites": [["Nb", "4a", 0, 0.2183, 0], ["O", "4a", 0.0391, 0.0274, 0.7668], ["O", "4a", 0.2614, 0.3016, 0.2713], ["F", "4a", 0.4859, 0.0246, 0.7671]], "relaxed_in": "r²SCAN", "starting_structure": "a calculated one from the Materials Project"}, "values": {"gap_slope_with_pressure_meV_per_GPa": null, "gap_slope_with_log_volume_eV": null, "least_direct_gap_slope_with_log_volume_eV": -6.09, "hydrostatic_bulk_modulus_GPa": 15.9}, "measured": ["Measured on NbO2F (alloy, Pm-3m): bulk modulus 24.8 GPa (synchrotron X-ray diffraction in a diamond anvil cell).", "Measured on NbO2F (Pm-3m): bulk modulus 24.8 GPa."], "ground_state": {"method": "r²SCAN", "program": "dft", "energy_above_hull_meV_per_atom": 37, "band_gap_eV": 2.78, "magnetic_order": "none"}, "notes_on_the_results": {"notes": ["With 2% less and more volume (steps of 0.02 in ln V), and the shape and atoms relaxed, the pressure changes by +0.33 and −0.31 GPa, which is a bulk modulus of 15.9 GPa. Each 1% of volume changes a by 0.55%, b by 0.44% and c by 0.19%, and the angles too.", "The r²SCAN gap changes by +79 meV when squeezed and by −123 meV when stretched. Those make no single slope, as the bottom of the conduction bands moves to another k-point when squeezed. The squeezed side alone gives a dE/d ln V of −3.97 eV and the stretched side −6.14, and neither counts as a result.", "The least direct gap changes by +117 meV when squeezed and by −126 meV when stretched, so its dE/d ln V is −6.09 eV and its dE/dP is 382.7 meV per GPa.", "The remaining notes are on the crystal's structure and ground state.", "The crystal lies 37 meV per atom above another structure of this formula, one from our own calculations in space group P3_121."]}, "run_times": {"this_property": ["r²SCAN relaxation in a fixed cell, 9 runs (8 atoms, 7×7×7 k-mesh): from 9 s (2 steps) to 25 s (6 steps) on 16 vCPUs (AMD EPYC), summing to 2.9 min.", "r²SCAN single point with band energies, 3 runs (8 atoms): from 16 s (72 k-points, bands at 77 k-points) to 20 s (72 k-points, bands at 81 k-points) on 4 vCPUs (AMD EPYC), summing to 55 s.", "Together these used 50 vCPU-minutes."]}}